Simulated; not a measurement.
{"formula": "Ca(OH)2", "space_group": "P-3m1", "property": "Seebeck coefficient against doping and temperature", "of": {"carriers": "holes"}, "method": {"name": "Boltzmann equation at a constant relaxation time, on r²SCAN's bands with spin–orbit coupling and without rVV10", "program": "The DFT code and BoltzTraP2 26.3.1", "known_error": "In our only tests with gaps over 1 eV in r²SCAN, on three oxides and TiCoSb, whose gaps reach 2.2 eV, it fell short of all 14 measured coefficients, typically by a third."}, "notes": ["BoltzTraP2 interpolated the bands from 150 k-points that symmetry leaves distinct, and misses further points near the edges by about 1 meV.", "Each mass is that of one parabolic band with as many holes and the same conductivity or Seebeck coefficient.", "The values without an axis are for grains of all orientations side by side.", "While one sign of carrier conducts, the coefficient depends on how the relaxation time changes with energy, and not on its length. The second set of values has scattering in proportion to the density of states, which in doped crystals missed measurements by more, nearly always falling short, and sometimes had the wrong sign.", "Doping only moves the Fermi level in the static crystal's bands, which is crude at 10²¹ per cm³. Phonon drag and polarons are left out, and whether the crystal can be so doped or so heated isn't calculated.", "The remaining notes are on the crystal's structure and ground state.", "The gap in r²SCAN+rVV10 is typically 20 to 30% too narrow, by our tests."], "caution": "Some of these results are doubtful; see the notes after them.", "structure": {"cell": {"a": 3.568, "c": 4.761}, "sites": [["Ca", "1a", 0, 0, 0], ["O", "2d", "1/3", "2/3", 0.2403], ["H", "2d", "1/3", "2/3", 0.4426]], "relaxed_in": "r²SCAN+rVV10", "starting_structure": "a measured one from the Crystallography Open Database"}, "values": {"net_doping_per_cm3": [1e+18, 1e+19, 1e+20, 1e+21], "seebeck_coefficient_microvolt_per_K": {"300 K": [695, 497, 302, 127], "600 K": [796, 598, 400, 213], "900 K": [855, 657, 459, 266]}, "seebeck_coefficient_with_scattering_by_density_of_states_microvolt_per_K": {"300 K": [612, 416, 232, 81], "600 K": [719, 521, 325, 142], "900 K": [779, 581, 383, 193]}, "seebeck_coefficient_by_axis_microvolt_per_K": {"a": {"300 K": [696, 498, 303, 127], "600 K": [794, 595, 398, 210], "900 K": [852, 653, 456, 263]}, "c": {"300 K": [693, 495, 300, 129], "600 K": [804, 606, 409, 224], "900 K": [868, 670, 472, 280]}}, "conductivity_over_relaxation_time_1e18_per_ohm_m_s": {"300 K": [0.012, 0.12, 1.2, 12], "600 K": [0.011, 0.11, 1.1, 11], "900 K": [0.01, 0.1, 1.0, 9.8]}, "conductivity_over_relaxation_time_by_axis_1e18_per_ohm_m_s": {"a": {"300 K": [0.015, 0.15, 1.5, 15], "600 K": [0.014, 0.14, 1.4, 13], "900 K": [0.012, 0.12, 1.2, 11]}, "c": {"300 K": [0.0073, 0.073, 0.73, 7.2], "600 K": [0.007, 0.07, 0.7, 6.9], "900 K": [0.0065, 0.065, 0.65, 6.4]}}, "fermi_level_below_the_valence_band_top_eV": {"300 K": [-0.13, -0.07, -0.01, 0.08], "600 K": [-0.33, -0.21, -0.09, 0.04], "900 K": [-0.56, -0.39, -0.21, -0.02]}, "conductivity_mass_in_electron_masses": {"300 K": [2.3, 2.3, 2.3, 2.3], "600 K": [2.5, 2.5, 2.5, 2.5], "900 K": [2.8, 2.8, 2.8, 2.9]}, "seebeck_mass_in_electron_masses": {"300 K": [4.8, 4.8, 4.8, 4.9], "600 K": [5.2, 5.2, 5.2, 5.4], "900 K": [5.5, 5.5, 5.5, 5.6]}, "highest_power_factor_over_relaxation_time_1e10_W_per_m_K2_s": {"300 K": 20, "600 K": 50, "900 K": 69}, "doping_at_that_power_factor_per_cm3": {"300 K": 9e+20, "600 K": 1e+21, "900 K": 1e+21}, "seebeck_coefficient_at_that_power_factor_microvolt_per_K": {"300 K": 132, "600 K": 213, "900 K": 266}, "gap_of_these_bands_eV": 4.99}, "ground_state": {"method": "r²SCAN+rVV10", "program": "dft", "energy_above_hull_meV_per_atom": 0, "magnetic_order": "none"}, "notes_on_the_results": {"notes": ["The bands have a gap of 4.99 eV, against a gap of 5.00 eV without spin–orbit coupling.", "Within 0.3 eV of their top, the valence bands have maxima at Γ (one valley), at Γ (one valley, 0.03 eV lower) and at K (2 valleys, 0.18 eV lower). Valleys with a barrier of under 15 meV between them count as one.", "The highest power factor is sought among the dopings of 10¹⁷ to 10²¹ per cm³ that give the coefficient the carriers' own sign, and leave the Fermi level within 0.5 eV of the gap. At 600 and 900 K it is still rising at one of those limits."]}, "run_times": {"this_property": ["r²SCAN single point, 2 runs (5 atoms): 4 s (240 k-points) and 5 s (864 k-points) on 4 vCPUs (AMD EPYC).", "r²SCAN single point with band energies, 2 runs (5 atoms, 240 k-points): 4 s (bands at 131 k-points) and 4 s (bands at 3 k-points) on 4 vCPUs (AMD EPYC).", "r²SCAN+SOC single point with band energies, 3 runs (5 atoms, 240 k-points): from 7 s (bands at 3 k-points) to 17 s (bands at 98 k-points) on 4 vCPUs (Intel Xeon), summing to 36 s.", "BoltzTraP2, band interpolation and Boltzmann transport (5 atoms, 5 bands, 150 irreducible k-points): 11 s on 4 vCPUs (AMD EPYC).", "BoltzTraP2, band interpolation and search for valleys (5 atoms, 5 bands, 150 irreducible k-points): 6 s on 4 vCPUs (AMD EPYC).", "Together these used 4.7 vCPU-minutes."]}}